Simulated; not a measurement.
{"formula": "La2Pt3ZnAl4", "space_group": "P-4m2", "property": "plasma frequency and Fermi velocity", "method": {"name": "r²SCAN", "program": "The DFT code and BoltzTraP2 26.3.1", "known_error": "In our tests on 28 metals, its plasma frequencies missed the measured ones by 13% in the median and were mostly too high, most of all in the magnets Fe and FeSn, at 1.7 and 2.6 times the measured."}, "notes": ["BoltzTraP2 interpolated the bands from 252 irreducible k-points. The sums over the Fermi surface are at 300 K, without spin–orbit coupling. The plasma frequency is Drude's, unscreened. All electrons are taken to have one mean free path λ, which isn't calculated. Correlations that make electrons heavier are left out."], "structure": {"cell": {"a": 4.343, "c": 10.415}, "sites": [["La", "2g", 0, 0.5, 0.2492], ["Pt", "1a", 0, 0, 0], ["Pt", "2g", 0, 0.5, 0.6285], ["Zn", "1b", 0.5, 0.5, 0], ["Al", "1c", 0.5, 0.5, 0.5], ["Al", "1d", 0, 0, 0.5], ["Al", "2g", 0, 0.5, 0.8695]], "relaxed_in": "r²SCAN", "starting_structure": "a calculated one from the Alexandria database"}, "values": {"plasma_frequency_eV": 4.09, "rms_fermi_velocity_1e5_m_per_s": 4.16, "resistivity_times_mean_free_path_1e-16_ohm_m2": 13.6, "lowest_plasma_frequency_eV": 2.48, "highest_plasma_frequency_eV": 4.69, "resistivity_times_mean_free_path_along_best_axis_1e-16_ohm_m2": 10.5, "resistivity_times_mean_free_path_along_worst_axis_1e-16_ohm_m2": 32.3}, "ground_state": {"method": "r²SCAN", "program": "dft", "energy_above_hull_meV_per_atom": 17, "magnetic_order": "none"}, "notes_on_the_results": {"notes": ["The plasma frequency is 4.69 eV in the ab plane and 2.48 along c, with a root mean square of 4.09. On their own k-mesh, these sums have 0.73 states per eV and atom at the Fermi level.", "The resistivity times λ is 10.5 × 10⁻¹⁶ Ω m² in the ab plane and 32.3 along c, with a harmonic mean of 13.6."]}, "run_times": {"this_property": ["r²SCAN single point with band energies (10 atoms, 256 k-points, bands at 50 k-points): 29 s on 4 vCPUs (AMD EPYC).", "r²SCAN single point with band energies, 4 runs (10 atoms, 256 k-points): from 13 s (bands at 115 k-points) to 25 s (bands at 320 k-points) on 16 vCPUs (AMD EPYC), summing to 78 s.", "BoltzTraP2, band interpolation and Boltzmann transport, 3 runs (10 atoms, 8 bands): from 5 s (50 irreducible k-points) to 6 s (252 irreducible k-points) on 4 vCPUs (AMD EPYC), summing to 16 s.", "Together these used 24 vCPU-minutes."]}}